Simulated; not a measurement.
{"formula": "SrWON2", "space_group": "Pmc2_1", "property": "effective masses", "method": {"name": "r²SCAN without spin–orbit coupling or phonons, as the bare bands' conductivity masses, averaged over each edge's carriers at 300 K", "program": "The DFT code and BoltzTraP2 26.3.1"}, "notes": ["A carrier's mass is the harmonic mean over directions.", "The distance to the next band is the least at one k-point, among the states within 0.1 eV of the edge.", "Spin–orbit coupling on its heavy atoms can change the masses markedly.", "Coordinates of k are in the reciprocal axes of the conventional cell."], "caution": "Some of these results are doubtful; see the notes after them.", "structure": {"cell": {"a": 3.885, "b": 5.75, "c": 5.808}, "sites": [["Sr", "2a", 0, 0.2293, 0], ["W", "2b", 0.5, 0.2732, 0.4899], ["O", "2b", 0.5, -0.0063, 0.3125], ["N", "2a", 0, 0.2454, 0.5448], ["N", "2b", 0.5, 0.5124, 0.7653]], "relaxed_in": "r²SCAN", "starting_structure": "a calculated one from the Open Quantum Materials Database"}, "values": {"electron_mass_mₑ": 0.51, "electron_masses_by_direction_mₑ": {"along a": 0.23, "along c": 0.88, "along b": 2.2}, "electron_density_of_states_mass_mₑ": 0.73, "effective_density_of_conduction_states_at_300_K_per_cm3": 1.6e+19, "conduction_bottom_at": "Γ", "distance_to_the_next_conduction_band_eV": 0.61, "hole_mass_mₑ": 1.3, "hole_masses_by_direction_mₑ": {"along a": 1.0, "along c": 1.5, "along b": 1.5}, "hole_density_of_states_mass_mₑ": 3.5, "effective_density_of_valence_states_at_300_K_per_cm3": 1.6e+20, "valence_top_at": "zone-boundary point k = (0.5, 0, 0)", "distance_to_the_next_valence_band_eV": 0.0}, "ground_state": {"method": "r²SCAN", "program": "dft", "energy_above_hull_meV_per_atom": 30, "magnetic_order": "none"}, "notes_on_the_results": {"notes": ["The gap of these bands, 0.65 eV, is well under HSE06's with spin–orbit coupling, 1.16, so a light band's mass is probably too light.", "The remaining notes are on the crystal's structure and ground state.", "The crystal lies 30 meV per atom above another structure of this formula, one from OQMD in space group P1.", "At its size, the gap in r²SCAN is typically 20 to 40% too narrow, by our tests, and can be under half the real one."], "on_the_method": {"known_error": "These bands' gap is far from HSE06's, which our tests don't cover, and a light band's mass can then be off by a factor of two or more."}}, "run_times": {"this_property": ["r²SCAN single point with band energies (10 atoms, 160 k-points, bands at 81 k-points): 25 s on 4 vCPUs (Intel Xeon).", "r²SCAN single point with band energies, 5 runs (10 atoms, 160 k-points): from 9 s (bands at 251 k-points) to 18 s (bands at 320 k-points) on 16 vCPUs (Intel Xeon), summing to 61 s.", "BoltzTraP2, band interpolation and Boltzmann transport (10 atoms, 3 bands, 737 irreducible k-points): 28 s on 4 vCPUs (AMD EPYC).", "Together these used 20 vCPU-minutes."]}}